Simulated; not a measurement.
{"formula": "BaPuN2", "space_group": "P6_3/mmc", "property": "plasma frequency and Fermi velocity", "method": {"name": "r²SCAN", "program": "The DFT code and BoltzTraP2 26.3.1", "known_error": "In our tests on 28 metals, its plasma frequencies missed the measured ones by 13% in the median and were mostly too high, most of all in the magnets Fe and FeSn, at 1.7 and 2.6 times the measured."}, "notes": ["BoltzTraP2 interpolated the bands from 762 irreducible k-points. The sums over the Fermi surface are at 300 K, without spin–orbit coupling. The plasma frequency is Drude's, unscreened. All electrons are taken to have one mean free path λ, which isn't calculated. Correlations that make electrons heavier are left out.", "In reality an actinide's 5f bands are much changed by spin–orbit coupling and by correlation, which are left out, so these figures are only a rough guide wherever those bands reach the Fermi level.", "These are the figures of the magnetic order that is given, and can change much with that order.", "The remaining notes are on the crystal's structure and ground state.", "A partly filled 5f shell has several states in r²SCAN, and a calculation can end in one that is up to 0.1 eV per atom above the lowest, with another gap and another ranking of the magnetic orders. In our tests, r²SCAN's volumes for metals with moments on plutonium ran from 6% too small to 10% too large.", "The ground state's moments on plutonium are the spins alone, without the orbital moments that spin–orbit coupling brings. The real moments on plutonium, and their order, may be quite different, and in many such metals they vanish.", "DFT can miss strong correlation in the 5f bands of plutonium, so the real states at the Fermi level may be quite different.", "r²SCAN can give a metal moments that are too large, or that the real one lacks, and can choose the wrong order."], "caution": "Some of these results are doubtful; see the notes after them.", "structure": {"cell": {"a": 3.621, "c": 12.55}, "sites": [["Ba", "2c", "1/3", "2/3", 0.25], ["Pu", "2a", 0, 0, 0], ["N", "4f", "1/3", "2/3", 0.5932]], "relaxed_in": "r²SCAN", "starting_structure": "a calculated one, made by putting other elements into a structure from the Materials Project or the Crystallography Open Database and relaxing it with the learned potential PET-OMat"}, "values": {"plasma_frequency_eV": 0.31, "rms_fermi_velocity_1e5_m_per_s": 1.85, "resistivity_times_mean_free_path_1e-16_ohm_m2": null, "lowest_plasma_frequency_eV": 0.19, "highest_plasma_frequency_eV": 0.46, "resistivity_times_mean_free_path_along_best_axis_1e-16_ohm_m2": 505, "resistivity_times_mean_free_path_along_worst_axis_1e-16_ohm_m2": null, "spin_polarisation_of_current_percent": 100}, "ground_state": {"method": "r²SCAN", "program": "dft", "energy_above_hull_meV_per_atom": 0, "magnetic_order": "ferromagnetic"}, "notes_on_the_results": {"notes": ["The plasma frequency is 0.19 eV in the ab plane and 0.46 along c, with a root mean square of 0.31.", "The resistivity times λ is 2200 × 10⁻¹⁶ Ω m² in the ab plane and 505 along c, with a harmonic mean of 1000. A product of over 999 isn't given as a value, since it is only rough, and the k-mesh's noise can make it far too low.", "The mean plasma frequency is 0.31 eV for the majority spin and 0.00 eV for the minority spin, which add in squares. In these sums the two spins have 0.02 and 0.00 states per eV and atom. With one relaxation time, the current's spin polarisation is 100%, in favour of the majority spin.", "A plasma frequency under 0.2 eV may be mostly the k-mesh's noise.", "In this method it has few carriers, whose number rests on a slight overlap of the bands, so these figures are only rough.", "The remaining notes are on the crystal's structure and ground state.", "The ground state's bands, in r²SCAN, touch or overlap only slightly, and that functional can close a real gap."]}, "run_times": {"this_property": ["r²SCAN single point with band energies, 7 runs (8 atoms, 784 k-points, spin-polarised): from 41 s (bands at 148 k-points) to 2.0 min (bands at 762 k-points) on 16 vCPUs (Intel Xeon), summing to 7.0 min.", "BoltzTraP2, band interpolation and Boltzmann transport, 4 runs (8 atoms, 6 bands): from 4 s (63 irreducible k-points) to 8 s (762 irreducible k-points) on 4 vCPUs (AMD EPYC), summing to 20 s.", "Together these used 1.9 vCPU-hours."]}}